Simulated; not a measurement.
{"material": "amorphous Si₅₄Na₃₀B₁₆ oxide", "nominal_atomic_percent": {"B": 6.48, "Na": 12.15, "O": 59.51, "Si": 21.86}, "how_its_cells_were_made": "The learned potential PET-MAD-S 1.6 cooled 6 melts of about 100 atoms (starting temperature 3800 to 4400 K) at 110 to 120 K/ps, with its pressure corrected to DFT's, to 45% of their starting temperature, and then to 300 K in a few ps. VASP, in r²SCAN+rVV10 without spin, then relaxed each glass's atoms and volume at 0 K. Springs kept the hot anions from pairing. So fast a quench leaves more disorder than a real glass has, and the composition may really crystallise or unmix.", "cell": "Number 3 of 6. One cell's values scatter about the glass's.", "atoms_in_the_cell": {"B": 6, "Na": 12, "O": 59, "Si": 22}, "structure": {"method": "A learned potential's quench, last relaxed in r²SCAN+rVV10 by our DFT code.", "cubic_cell_side_angstrom": 11.057, "positions_angstrom": {"B": [[0.92, 5.85, 7.01], [6.61, 5.24, 2.6], [6.78, 4.95, 9.34], [5.11, 6.94, 1.63], [1.06, 4.04, 8.83], [9.51, 3.95, 2.47]], "Na": [[6.3, 2.39, 4.21], [2.65, 2.61, 3.48], [9.8, 8.29, 7.47], [6.59, 2.04, 8.7], [0.95, 5.28, 3.74], [9.71, 5.78, 10.79], [2.08, 3.09, 6.33], [1.55, 0.52, 1.22], [9.88, 8.58, 3.94], [6.27, 7.65, 4.6], [0.23, 0.15, 5.04], [8.92, 5.13, 7.7]], "O": [[9.38, 9.87, 5.7], [2.3, 0.94, 5.88], [3.23, 10.0, 9.96], [1.17, 5.34, 1.43], [1.75, 2.75, 1.15], [9.37, 2.93, 3.36], [2.51, 7.16, 0.07], [8.45, 7.01, 4.69], [0.89, 2.71, 8.46], [4.23, 7.88, 2.06], [10.78, 6.32, 7.22], [3.22, 4.66, 10.96], [3.13, 9.67, 3.57], [1.95, 10.09, 7.67], [7.12, 4.83, 3.81], [8.5, 2.91, 7.92], [7.52, 0.27, 4.35], [5.14, 2.53, 0.91], [9.41, 7.86, 9.7], [10.03, 9.95, 0.28], [5.36, 0.5, 10.42], [9.2, 4.46, 5.4], [4.21, 5.44, 6.54], [9.28, 1.05, 1.44], [4.18, 9.99, 6.29], [10.16, 2.09, 10.29], [9.57, 3.72, 1.13], [7.95, 5.11, 9.83], [10.95, 10.47, 2.76], [6.31, 5.51, 8.13], [0.56, 3.35, 4.71], [0.78, 8.92, 9.73], [5.83, 4.06, 9.94], [7.78, 0.6, 6.95], [11.02, 7.58, 0.75], [6.72, 4.44, 1.52], [5.56, 9.8, 8.54], [6.75, 9.47, 6.1], [1.12, 0.45, 9.8], [8.37, 9.82, 2.37], [6.61, 0.63, 1.8], [5.27, 7.67, 7.05], [3.69, 7.26, 4.58], [3.91, 0.72, 8.14], [1.76, 7.52, 2.69], [6.02, 6.48, 2.55], [5.72, 9.79, 3.26], [3.97, 6.44, 9.03], [7.6, 2.46, 11.02], [0.83, 4.42, 10.12], [9.54, 5.26, 2.93], [4.49, 1.07, 3.98], [1.53, 4.84, 7.83], [1.73, 6.2, 5.91], [10.21, 0.79, 8.02], [3.15, 4.65, 4.26], [5.06, 6.48, 0.36], [9.69, 1.85, 5.72], [4.05, 0.1, 1.62]], "Si": [[7.96, 10.54, 5.76], [6.34, 3.46, 0.3], [1.75, 4.13, 0.43], [5.43, 9.27, 7.01], [10.07, 3.15, 4.85], [0.05, 1.5, 9.16], [8.59, 5.51, 4.3], [3.19, 8.08, 3.28], [1.36, 6.94, 1.2], [1.75, 10.09, 9.27], [3.68, 6.17, 10.58], [4.5, 10.77, 9.3], [4.33, 10.75, 3.25], [3.21, 5.82, 5.3], [4.93, 6.25, 7.73], [5.26, 0.93, 0.93], [7.09, 10.63, 2.94], [10.47, 8.58, 10.58], [9.74, 10.58, 1.75], [9.15, 2.29, 0.44], [9.04, 1.64, 7.21], [3.05, 11.05, 6.86]]}}, "density": {"method": "The volume that VASP's r²SCAN+rVV10 gave after the learned potential's quench.", "known_error": "It was 4% from the measured density (root mean square) in 45 oxide glasses and dense films.", "g_per_cm3": 2.34}, "thermal_conductivity": {"method": "Calculated by the harmonic theory of Allen and Feldman, in r²SCAN+rVV10 without spin, by our plane-wave PAW DFT code. That relaxed the cell's atoms again at its volume, to 0.003 eV/Å, and found its force constants by perturbation theory, at 500 eV and Γ. They were interpolated to 4×4×4 wavevectors, with the long-ranged forces of the Born charges. A mode's diffusivity sums its couplings to the others by the heat flux, and we gave that sum's delta function a Gaussian's standard deviation of 1.4 meV, which is four spacings of the lower half of the modes. The modes have Bose–Einstein statistics, and the structure is frozen at every temperature. Anharmonicity, the long free paths of sound waves, any electrons' heat and a film's interfaces are left out.", "known_error": "It usually reads low, and it failed its check on films. For about 55 bulk oxide glasses at room temperature, it gave a median 0.8 of the measured value, and 0.65 to 1.1 for eight in ten. About a quarter of those were measured as diffusivities, which we multiplied by our own heat capacities. For 19 oxide and nitride films the median was 0.8 too, but that range was 0.5 to 1.6, and it predicted the changes between one laboratory's films no better than assuming none. In–Zn and In–Ga–Zn oxides read 0.45 to 0.75, and no oxide of Hf or Zr could be checked. Other temperatures are nearly unchecked, and the cold values can be much lower still, as Si₃N₄'s was at 100 K.", "at_300_k_w_per_m_k": 0.691, "along_x_y_and_z_at_300_k_w_per_m_k": [0.623, 0.617, 0.834], "by_temperature_w_per_m_k": {"100 K": 0.372, "150 K": 0.495, "200 K": 0.58, "250 K": 0.643, "300 K": 0.691, "400 K": 0.759, "500 K": 0.803, "600 K": 0.832}}, "dielectric_response": {"method": "Perturbation theory in r²SCAN+rVV10 by our DFT code, on a shifted 2×2×2 mesh, with the ions' part from the harmonic modes at Γ. One soft mode can dominate that part in a cell.", "known_error": "These weren't themselves checked against measurements. In 356 oxide cells both constants were a median 2% above those of a method in VASP, whose static constant erred by about 25% against measured oxides. That one was 1.6 to 1.8 times too high for five of nine films with much La or Zr, and only 0.4 to 0.6 of the four highest measured constants, those of Nb₂O₅, SrTa₂O₆, LaLuO₃ and a bismuth borate.", "electronic_dielectric_constant": 2.23, "static_dielectric_constant": 5.6, "mean_born_charges_e": {"B": 2.09, "Na": 1.09, "O": -1.57, "Si": 3.05}}, "run_times": ["r²SCAN+rVV10 relaxation, perturbation theory with a field and Allen–Feldman sums in our DFT code (99 atoms): 387 s on 16 vCPUs (AMD EPYC)."]}